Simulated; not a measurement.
{"material": "amorphous Si₄₇Al₃₅Zr₁₈ oxide", "family": "silicate glasses and oxynitrides", "design": {"base": "Si", "second": "Al", "second_percent": 35, "third": "Zr", "third_percent": 18, "fourth": null, "fourth_percent": 0, "nitrogen": 0}, "nominal_atomic_percent": {"Al": 12.39, "O": 64.6, "Si": 16.64, "Zr": 6.37}, "method": "One cell of this glass, which learned potentials quenched from the melt and DFT then relaxed. One cell's values scatter about the glass's. Springs kept the hot anions from pairing. So fast a quench leaves more disorder than a real glass has, and the composition may really crystallise or unmix. VASP then calculated the cells in r²SCAN+rVV10 at one k-point, without spin. A cell counts as relaxed if no force is over 0.15 eV/Å. A learned potential proposes how the ions follow a strain or a field, and directions in which it slides are pinned. That can leave one cell's modulus a fifth too high. The moduli are Voigt's averages, an upper bound. Neighbours are counted within 1.32 times the cation's usual distance to its three nearest anions, and their means are over the cations. The mean bond length averages each kind of bond's median. The formation energy is from the elements' crystals and molecules, whose runs had their own cutoff and k-meshes, with no correction. The electrons' responses are plain r²SCAN's. The spectrum is of independent electrons on a finer mesh, with the empty bands raised by HSE06's shift. Tauc's line is fitted where α is 30,000 to 200,000 per cm, and no gap is given where it ends well below the cells' lowest transitions. The index is at 633 nm, from ε∞ in a finite field, with that spectrum's dispersion.", "check_against_measurements": {"summary": "Against measurements on dense films and bulk glasses of oxides and oxynitrides, this method's mean error, and its root-mean-square error in a change, were: density 1% low and 5% (45 cases); Young's modulus 18% low and 21% (29 cases); index 1% high and 3% (34 cases); dielectric constant κ 3% low and 37% (76 cases); Tauc gap 13% low and 23% (31 cases, and 1 with no value). Over amorphous materials of all sorts, they were 1% high and 2% for 50 bond lengths, and 1% high and 13% for 53 coordination numbers. No formation energy or thermal conductivity was compared.", "properties": {"density": {"bar": "met", "least_change_taken_as_resolved": "12%"}, "Young's modulus": {"bar": "missed, with an error in a change of 21% (23% among films), against a bar of 11% and 64% for predicting no change", "least_change_taken_as_resolved": "26%"}, "refractive index": {"bar": "missed, with an error in a change of 4.1% among films, against a bar of 3.5% and 19% for predicting no change", "least_change_taken_as_resolved": "7%"}, "dielectric constant κ": {"bar": "missed, with an error in a change of 37% (45% among films), against a bar of 15% and 90% for predicting no change", "least_change_taken_as_resolved": "45%"}, "Tauc gap": {"bar": "missed, with an error in a change of 23%, against a bar of 9% and 39% for predicting no change", "least_change_taken_as_resolved": "26%"}, "mean bond length": {"bar": "missed, with an error in a change of 2.7% among films, against a bar of 2% and 22% for predicting no change", "least_change_taken_as_resolved": "4%"}, "mean coordination number": {"bar": "missed, with an error in a change of 13% (15% among films), against a bar of 10% and 69% for predicting no change", "least_change_taken_as_resolved": "17%"}}}, "atoms_in_the_cell": {"Al": 12, "O": 62, "Si": 16, "Zr": 6}, "density_g_per_cm3": 3.188, "youngs_modulus_gpa": 92.291, "mean_coordination": 4.618, "mean_bond_length_angstrom": 1.807, "formation_energy_ev_per_atom": -3.133, "bulk_modulus_gpa": 63.126, "shear_modulus_gpa": 36.73, "failures": [], "structure_from_the_learned_potential": {"cubic_cell_side_angstrom": 10.676, "positions_angstrom": {"Al": [[6.096, 10.011, 9.674], [6.603, 4.016, 1.018], [4.46, 1.359, 0.903], [6.662, 6.16, 10.296], [1.951, 1.409, 10.382], [0.193, 2.905, 2.15], [2.064, 7.086, 1.465], [0.13, 2.259, 4.791], [6.266, 10.158, 4.258], [10.667, 9.844, 5.999], [4.163, 7.868, 8.045], [5.518, 1.858, 3.186]], "O": [[5.369, 6.015, 4.174], [5.44, 4.971, 0.055], [7.179, 4.824, 2.533], [6.908, 2.769, 8.829], [0.43, 1.972, 0.596], [2.68, 5.559, 1.092], [6.817, 10.133, 5.928], [6.496, 7.276, 0.951], [7.179, 9.831, 0.506], [3.369, 6.431, 8.742], [0.068, 8.789, 4.616], [8.273, 1.725, 6.853], [2.757, 0.043, 0.488], [10.015, 10.435, 10.509], [10.094, 6.368, 10.546], [3.348, 8.315, 1.61], [9.022, 6.726, 6.639], [1.347, 2.37, 3.378], [9.615, 2.268, 3.371], [2.655, 4.43, 4.134], [7.335, 6.461, 8.703], [1.666, 8.231, 10.676], [5.127, 0.129, 2.077], [7.376, 10.379, 8.422], [5.231, 1.598, 7.117], [4.74, 9.199, 10.605], [5.105, 8.665, 4.077], [9.197, 8.123, 8.805], [9.2, 10.492, 2.387], [7.952, 4.945, 0.181], [3.112, 2.213, 5.372], [5.222, 0.982, 9.779], [3.315, 10.617, 6.663], [0.616, 7.202, 2.454], [5.006, 0.713, 4.634], [4.465, 7.484, 6.364], [1.039, 9.446, 7.329], [3.112, 9.205, 8.846], [7.193, 1.089, 3.48], [9.057, 4.096, 7.896], [0.381, 3.843, 5.422], [5.854, 2.509, 1.409], [1.794, 4.438, 9.189], [1.846, 0.902, 8.749], [0.659, 6.491, 8.094], [10.329, 4.508, 1.991], [9.355, 1.951, 9.253], [0.133, 0.808, 5.58], [2.406, 5.107, 6.661], [9.106, 8.156, 1.301], [1.015, 6.355, 4.892], [5.724, 3.332, 4.163], [9.046, 9.727, 6.716], [6.987, 7.455, 5.54], [9.214, 6.71, 3.924], [7.61, 4.968, 5.073], [3.803, 2.237, 2.76], [4.378, 3.401, 8.793], [7.19, 9.11, 2.997], [3.156, 2.518, 0.3], [5.756, 8.539, 8.49], [8.587, 1.872, 1.104]], "Si": [[8.558, 1.269, 2.659], [2.027, 5.637, 8.134], [8.281, 6.404, 5.268], [4.173, 1.132, 5.969], [2.864, 2.84, 3.881], [5.347, 7.386, 5.05], [0.144, 7.35, 4.002], [1.589, 4.904, 5.292], [8.385, 2.685, 8.182], [2.262, 10.299, 7.868], [9.669, 1.314, 10.661], [8.174, 9.404, 1.728], [7.877, 0.167, 6.923], [5.379, 2.217, 8.616], [3.087, 9.18, 0.05], [6.398, 4.733, 3.989]], "Zr": [[9.106, 5.913, 1.62], [10.331, 8.457, 10.318], [7.585, 8.23, 7.581], [9.49, 5.894, 8.586], [5.399, 8.725, 1.831], [3.445, 4.441, 10.322]]}}, "structure_relaxed_by_dft": {"cubic_cell_side_angstrom": 10.64, "positions_angstrom": {"Al": [[6.094, 9.985, 9.651], [6.57, 3.977, 1.003], [4.412, 1.333, 0.947], [6.639, 6.112, 10.221], [1.935, 1.404, 10.383], [0.18, 2.946, 2.133], [2.07, 7.064, 1.48], [0.117, 2.274, 4.776], [6.251, 10.105, 4.22], [10.634, 9.831, 5.999], [4.162, 7.855, 8.029], [5.5, 1.822, 3.19]], "O": [[5.343, 5.969, 4.162], [5.401, 4.955, 0.058], [7.137, 4.786, 2.516], [6.867, 2.754, 8.794], [0.413, 1.987, 0.592], [2.664, 5.52, 1.131], [6.771, 10.052, 5.908], [6.586, 7.216, 0.942], [7.181, 9.804, 0.503], [3.36, 6.436, 8.737], [0.08, 8.78, 4.623], [8.209, 1.733, 6.785], [2.781, 0.048, 0.516], [10.009, 10.393, 10.463], [10.024, 6.354, 10.478], [3.376, 8.267, 1.627], [9.018, 6.708, 6.592], [1.327, 2.388, 3.357], [9.567, 2.295, 3.363], [2.677, 4.412, 4.135], [7.303, 6.416, 8.629], [1.704, 8.189, 0.008], [5.139, 0.091, 2.1], [7.341, 10.369, 8.387], [5.191, 1.556, 7.107], [4.76, 9.141, 10.581], [5.099, 8.615, 4.042], [9.117, 8.119, 8.75], [9.204, 10.479, 2.386], [7.908, 4.886, 0.149], [3.088, 2.19, 5.362], [5.19, 0.968, 9.765], [3.27, 10.544, 6.626], [0.63, 7.22, 2.444], [4.987, 0.682, 4.628], [4.455, 7.467, 6.349], [0.986, 9.424, 7.381], [3.122, 9.189, 8.83], [7.174, 1.065, 3.483], [9.014, 4.08, 7.835], [0.379, 3.855, 5.406], [5.822, 2.478, 1.425], [1.743, 4.467, 9.174], [1.857, 0.914, 8.745], [0.655, 6.574, 8.113], [10.256, 4.536, 1.971], [9.317, 1.924, 9.188], [0.17, 0.825, 5.575], [2.386, 5.131, 6.661], [9.143, 8.153, 1.265], [1.03, 6.353, 4.862], [5.679, 3.295, 4.169], [9.01, 9.715, 6.674], [6.968, 7.411, 5.498], [9.186, 6.707, 3.889], [7.598, 4.928, 5.048], [3.776, 2.161, 2.762], [4.322, 3.378, 8.76], [7.215, 9.061, 2.983], [3.129, 2.516, 0.334], [5.749, 8.518, 8.475], [8.538, 1.863, 1.083]], "Si": [[8.528, 1.28, 2.648], [2.0, 5.675, 8.131], [8.268, 6.368, 5.231], [4.142, 1.099, 5.951], [2.85, 2.817, 3.87], [5.328, 7.345, 5.028], [0.15, 7.349, 3.981], [1.598, 4.906, 5.278], [8.339, 2.673, 8.132], [2.244, 10.267, 7.866], [9.63, 1.305, 10.608], [8.2, 9.378, 1.708], [7.823, 0.175, 6.882], [5.337, 2.196, 8.601], [3.109, 9.14, 0.077], [6.373, 4.687, 3.978]], "Zr": [[9.018, 5.94, 1.586], [10.345, 8.419, 10.192], [7.546, 8.212, 7.511], [9.434, 5.872, 8.532], [5.433, 8.661, 1.825], [3.41, 4.423, 10.298]]}}, "run_times": ["melt and quench on the learned potential PET-MAD-S 1.6 (with VASP's single points, to correct its pressure), 6 runs (96 to 99 atoms): 3,388 to 10,844 s each on 4 vCPUs (AMD EPYC, Intel Xeon).", "r²SCAN+rVV10 relaxation in VASP, 6 runs (96 to 99 atoms): 220 to 508 s each on 16 vCPUs (AMD EPYC).", "r²SCAN response to a field in VASP, 4 runs (96 to 99 atoms): 1,284 to 1,546 s each on 16 vCPUs (AMD EPYC).", "r²SCAN response to a field in VASP (again, by damped steps, as the Born charges had missed their sum rule) (99 atoms): 1,383 s on 16 vCPUs (Intel Xeon).", "r²SCAN+rVV10 force constants in VASP, 4 runs (96 to 99 atoms): 355 to 694 s each on 16 vCPUs (Intel Xeon).", "r²SCAN+rVV10 elastic constants in VASP, 6 runs (96 to 99 atoms): 525 to 1,029 s each on 16 vCPUs (AMD EPYC, Intel Xeon).", "HSE06 levels in VASP, 4 runs (96 to 99 atoms): 134 to 406 s each on 16 vCPUs (AMD EPYC).", "r²SCAN optical spectrum in VASP, 4 runs (96 to 99 atoms): 478 to 665 s each on 16 vCPUs (AMD EPYC, Intel Xeon)."]}